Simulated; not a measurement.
{"material": "amorphous Ti₀.₇Zr₀.₃O₂ on 4H-SiC", "family": "amorphous insulators on GaN and silicon carbide", "design": {"channel": "4H-SiC", "host": "Ti", "guest": "Zr", "share": 0.3, "nitrogen": 0}, "what": "one periodic stack of amorphous Ti₀.₇Zr₀.₃O₂ and 4H-SiC(0001), with two interfaces", "formula": "Ti23Zr10C120H24O78Si120", "method": "Quenched from the melt with the learned potential PET-MAD, and partly relaxed in r²SCAN with the channel's inner planes held. The barriers use this stack's line-up, HSE06 edges for the channel, and dielectric-dependent PBE0 edges for the vibrating glass. The channel is two mirrored halves, whose backs are capped with hydrogen and face each other across a gap.", "check_against_measurements": {"summary": "Barriers for holes were compared with 18 photoemission values from three groups, mostly of simple oxides on GaN. A change of insulator within one group's values was 0.63 eV off, against 1.03 eV for predicting no change, but among the metal oxides alone it was hardly better than predicting no change. Barriers for electrons failed the same check (1.6 eV off, no better than no change), and oxynitrides, the interface's own dipole and the other properties are unchecked.", "properties": {"barrier for holes": {"bar": "missed, with an error in a change of 0.63 eV, where 0.5 was allowed and predicting no change gives 1.03", "least_change_taken_as_resolved": "0.65 eV"}}, "failed": {"barrier for electrons": "an error in a change of 1.63 eV, against a bar of 0.50 and 1.60 for predicting no change"}}, "known_limit": "Against 12 measured cases on GaN and SiC, ten of this method's conduction edges were within about 0.8 eV, as often high as low. MgO's was about 3 eV too low, and that of an oxide of Al and Ti 1.5 eV too high. So a change in the barrier for electrons between insulators was no better than predicting none.", "caveats": ["By our own rule, a cell is partly crystallised if its cations' strongest Bragg peak is over half a perfect crystal's. Glassy ones have 0.15 to 0.4 of it, and some lie between.", "The hybrid's gaps of these glasses can miss those of real films by about 2 eV either way. Silica's is 9.9 eV against a measured 8.9 (Afanas'ev and Stesmans, 2000), and MgO's barriers on GaN are 2.3 eV for holes and 0.1 for electrons, against a measured 1.2 and 2.8 (Supardan and colleagues, 2019)."], "quench_ps": 14.1, "partly_crystallised": false, "strongest_bragg_peak_of_the_cations": 0.226, "barriers_ev": {"electrons": -0.457, "holes": 1.932}, "r2scan_gap_at_one_k_point_ev": 1.531, "largest_force_left_ev_angstrom": 0.862, "structure_from_learned_potential": {"lattice_angstrom": [[9.228, 5.328, 0.0], [-9.228, 5.328, 0.0], [0.0, 0.0, 43.345]], "sites_fractional": [["Si", 0.9976, 0.4979, 0.6327], ["Si", 0.1691, 0.8284, 0.6349], ["Si", 0.9986, 0.9959, 0.633], ["Si", 0.1666, 0.3327, 0.6327], ["Si", 0.3339, 0.6645, 0.6316], ["Si", 0.334, 0.1643, 0.6322], ["Si", 0.4966, 0.4992, 0.6309], ["Si", 0.6643, 0.8345, 0.632], ["Si", 0.5001, 0.0001, 0.6325], ["Si", 0.6648, 0.3344, 0.6326], ["Si", 0.8306, 0.6662, 0.6324], ["Si", 0.8318, 0.166, 0.6329], ["C", 0.1655, 0.6636, 0.6184], ["C", 0.3321, 0.9967, 0.6185], ["C", 0.166, 0.1642, 0.619], ["C", 0.3313, 0.4979, 0.6166], ["C", 0.4989, 0.8342, 0.6176], ["C", 0.4989, 0.3325, 0.6176], ["C", 0.6649, 0.6677, 0.6177], ["C", 0.8336, 0.0001, 0.6183], ["C", 0.6662, 0.1678, 0.6181], ["C", 0.8313, 0.4995, 0.6181], ["C", 0.0019, 0.8307, 0.6192], ["C", 0.9985, 0.3311, 0.6184], ["Si", 0.1662, 0.6663, 0.5746], ["Si", 0.3328, 0.9989, 0.5746], ["Si", 0.1665, 0.1662, 0.5747], ["Si", 0.3327, 0.4996, 0.5738], ["Si", 0.4998, 0.8336, 0.5741], ["Si", 0.4999, 0.333, 0.5741], ["Si", 0.6664, 0.6671, 0.5742], ["Si", 0.8335, 0.0002, 0.5744], ["Si", 0.6666, 0.167, 0.5744], ["Si", 0.8328, 0.4998, 0.5744], ["Si", 0.0008, 0.8328, 0.5749], ["Si", 0.9997, 0.3329, 0.5745], ["C", 0.1667, 0.5, 0.5598], ["C", 0.3333, 0.8333, 0.5598], ["C", 0.1667, 1.0, 0.5598], ["C", 0.3333, 0.3333, 0.5598], ["C", 0.5, 0.6667, 0.5598], ["C", 0.5, 0.1667, 0.5598], ["C", 0.6667, 0.5, 0.5598], ["C", 0.8333, 0.8333, 0.5598], ["C", 0.6667, 1.0, 0.5598], ["C", 0.8333, 0.3333, 0.5598], ["C", 0.0, 0.6667, 0.5598], ["C", 0.0, 0.1667, 0.5598], ["Si", 0.1667, 0.5, 0.5161], ["Si", 0.3333, 0.8333, 0.5161], ["Si", 0.1667, 1.0, 0.5161], ["Si", 0.3333, 0.3333, 0.5161], ["Si", 0.5, 0.6667, 0.5161], ["Si", 0.5, 0.1667, 0.5161], ["Si", 0.6667, 0.5, 0.5161], ["Si", 0.8333, 0.8333, 0.5161], ["Si", 0.6667, 1.0, 0.5161], ["Si", 0.8333, 0.3333, 0.5161], ["Si", 0.0, 0.6667, 0.5161], ["Si", 0.0, 0.1667, 0.5161], ["C", 0.1667, 0.6667, 0.5015], ["C", 0.3333, 0.0, 0.5015], ["C", 0.1667, 0.1667, 0.5015], ["C", 0.3333, 0.5, 0.5015], ["C", 0.5, 0.8333, 0.5015], ["C", 0.5, 0.3333, 0.5015], ["C", 0.6667, 0.6667, 0.5015], ["C", 0.8333, 0.0, 0.5015], ["C", 0.6667, 0.1667, 0.5015], ["C", 0.8333, 0.5, 0.5015], ["C", 0.0, 0.8333, 0.5015], ["C", 0.0, 0.3333, 0.5015], ["Si", 0.1667, 0.6667, 0.458], ["Si", 0.3333, 0.0, 0.458], ["Si", 0.1667, 0.1667, 0.458], ["Si", 0.3333, 0.5, 0.458], ["Si", 0.5, 0.8333, 0.458], ["Si", 0.5, 0.3333, 0.458], ["Si", 0.6667, 0.6667, 0.458], ["Si", 0.8333, 0.0, 0.458], ["Si", 0.6667, 0.1667, 0.458], ["Si", 0.8333, 0.5, 0.458], ["Si", 0.0, 0.8333, 0.458], ["Si", 0.0, 0.3333, 0.458], ["C", 1.0, 0.5, 0.4436], ["C", 0.1667, 0.8333, 0.4436], ["C", 0.0, 0.0, 0.4436], ["C", 0.1667, 0.3333, 0.4436], ["C", 0.3333, 0.6667, 0.4436], ["C", 0.3333, 0.1667, 0.4436], ["C", 0.5, 0.5, 0.4436], ["C", 0.6667, 0.8333, 0.4436], ["C", 0.5, 1.0, 0.4436], ["C", 0.6667, 0.3333, 0.4436], ["C", 0.8333, 0.6667, 0.4436], ["C", 0.8333, 0.1667, 0.4436], ["Si", 1.0, 0.5, 0.3999], ["Si", 0.1667, 0.8333, 0.3999], ["Si", 0.0, 0.0, 0.3999], ["Si", 0.1667, 0.3333, 0.3999], ["Si", 0.3333, 0.6667, 0.3999], ["Si", 0.3333, 0.1667, 0.3999], ["Si", 0.5, 0.5, 0.3999], ["Si", 0.6667, 0.8333, 0.3999], ["Si", 0.5, 1.0, 0.3999], ["Si", 0.6667, 0.3333, 0.3999], ["Si", 0.8333, 0.6667, 0.3999], ["Si", 0.8333, 0.1667, 0.3999], ["C", 0.1667, 0.6667, 0.3853], ["C", 0.3333, 0.0, 0.3853], ["C", 0.1667, 0.1667, 0.3853], ["C", 0.3333, 0.5, 0.3853], ["C", 0.5, 0.8333, 0.3853], ["C", 0.5, 0.3333, 0.3853], ["C", 0.6667, 0.6667, 0.3853], ["C", 0.8333, 0.0, 0.3853], ["C", 0.6667, 0.1667, 0.3853], ["C", 0.8333, 0.5, 0.3853], ["C", 0.0, 0.8333, 0.3853], ["C", 0.0, 0.3333, 0.3853], ["H", 0.1667, 0.6667, 0.3606], ["H", 0.3333, 0.0, 0.3606], ["H", 0.1667, 0.1667, 0.3606], ["H", 0.3333, 0.5, 0.3606], ["H", 0.5, 0.8333, 0.3606], ["H", 0.5, 0.3333, 0.3606], ["H", 0.6667, 0.6667, 0.3606], ["H", 0.8333, 0.0, 0.3606], ["H", 0.6667, 0.1667, 0.3606], ["H", 0.8333, 0.5, 0.3606], ["H", 0.0, 0.8333, 0.3606], ["H", 0.0, 0.3333, 0.3606], ["Si", 0.0055, 0.5052, 0.9993], ["Si", 0.1649, 0.8346, 0.0003], ["Si", 0.0008, 0.0008, 0.999], ["Si", 0.1639, 0.3328, 0.9977], ["Si", 0.3352, 0.6699, 0.9991], ["Si", 0.3326, 0.1744, 0.9983], ["Si", 0.5021, 0.504, 0.0014], ["Si", 0.6638, 0.8364, 0.9986], ["Si", 0.5043, 0.0106, 0.9986], ["Si", 0.6686, 0.3429, 0.0006], ["Si", 0.8352, 0.674, 0.002], ["Si", 0.8332, 0.1779, 0.9999], ["C", 0.1697, 0.6704, 0.0145], ["C", 0.3333, 0.005, 0.0127], ["C", 0.1649, 0.1689, 0.0139], ["C", 0.3316, 0.5008, 0.0133], ["C", 0.4999, 0.8389, 0.0135], ["C", 0.4999, 0.3363, 0.0151], ["C", 0.6671, 0.673, 0.0153], ["C", 0.8328, 0.0049, 0.0121], ["C", 0.6674, 0.1744, 0.0151], ["C", 0.8381, 0.5062, 0.0144], ["C", 0.0017, 0.838, 0.0157], ["C", 0.0029, 0.3383, 0.0144], ["Si", 0.1672, 0.6671, 0.0579], ["Si", 0.3334, 0.0011, 0.0572], ["Si", 0.1663, 0.1672, 0.0575], ["Si", 0.3323, 0.4997, 0.0575], ["Si", 0.4999, 0.8343, 0.0575], ["Si", 0.4996, 0.3332, 0.0582], ["Si", 0.6666, 0.6681, 0.0584], ["Si", 0.8332, 0.0007, 0.0571], ["Si", 0.6666, 0.1679, 0.0581], ["Si", 0.8345, 0.5007, 0.058], ["Si", 0.0006, 0.8344, 0.0585], ["Si", 0.0009, 0.3343, 0.0578], ["C", 0.1667, 0.5, 0.0725], ["C", 0.3333, 0.8333, 0.0725], ["C", 0.1667, 1.0, 0.0725], ["C", 0.3333, 0.3333, 0.0725], ["C", 0.5, 0.6667, 0.0725], ["C", 0.5, 0.1667, 0.0725], ["C", 0.6667, 0.5, 0.0725], ["C", 0.8333, 0.8333, 0.0725], ["C", 0.6667, 1.0, 0.0725], ["C", 0.8333, 0.3333, 0.0725], ["C", 0.0, 0.6667, 0.0725], ["C", 0.0, 0.1667, 0.0725], ["Si", 0.1667, 0.5, 0.1162], ["Si", 0.3333, 0.8333, 0.1162], ["Si", 0.1667, 1.0, 0.1162], ["Si", 0.3333, 0.3333, 0.1162], ["Si", 0.5, 0.6667, 0.1162], ["Si", 0.5, 0.1667, 0.1162], ["Si", 0.6667, 0.5, 0.1162], ["Si", 0.8333, 0.8333, 0.1162], ["Si", 0.6667, 1.0, 0.1162], ["Si", 0.8333, 0.3333, 0.1162], ["Si", 0.0, 0.6667, 0.1162], ["Si", 0.0, 0.1667, 0.1162], ["C", 0.1667, 0.6667, 0.1307], ["C", 0.3333, 0.0, 0.1307], ["C", 0.1667, 0.1667, 0.1307], ["C", 0.3333, 0.5, 0.1307], ["C", 0.5, 0.8333, 0.1307], ["C", 0.5, 0.3333, 0.1307], ["C", 0.6667, 0.6667, 0.1307], ["C", 0.8333, 0.0, 0.1307], ["C", 0.6667, 0.1667, 0.1307], ["C", 0.8333, 0.5, 0.1307], ["C", 0.0, 0.8333, 0.1307], ["C", 0.0, 0.3333, 0.1307], ["Si", 0.1667, 0.6667, 0.1743], ["Si", 0.3333, 0.0, 0.1743], ["Si", 0.1667, 0.1667, 0.1743], ["Si", 0.3333, 0.5, 0.1743], ["Si", 0.5, 0.8333, 0.1743], ["Si", 0.5, 0.3333, 0.1743], ["Si", 0.6667, 0.6667, 0.1743], ["Si", 0.8333, 0.0, 0.1743], ["Si", 0.6667, 0.1667, 0.1743], ["Si", 0.8333, 0.5, 0.1743], ["Si", 0.0, 0.8333, 0.1743], ["Si", 0.0, 0.3333, 0.1743], ["C", 1.0, 0.5, 0.1887], ["C", 0.1667, 0.8333, 0.1887], ["C", 0.0, 0.0, 0.1887], ["C", 0.1667, 0.3333, 0.1887], ["C", 0.3333, 0.6667, 0.1887], ["C", 0.3333, 0.1667, 0.1887], ["C", 0.5, 0.5, 0.1887], ["C", 0.6667, 0.8333, 0.1887], ["C", 0.5, 1.0, 0.1887], ["C", 0.6667, 0.3333, 0.1887], ["C", 0.8333, 0.6667, 0.1887], ["C", 0.8333, 0.1667, 0.1887], ["Si", 1.0, 0.5, 0.2324], ["Si", 0.1667, 0.8333, 0.2324], ["Si", 0.0, 0.0, 0.2324], ["Si", 0.1667, 0.3333, 0.2324], ["Si", 0.3333, 0.6667, 0.2324], ["Si", 0.3333, 0.1667, 0.2324], ["Si", 0.5, 0.5, 0.2324], ["Si", 0.6667, 0.8333, 0.2324], ["Si", 0.5, 1.0, 0.2324], ["Si", 0.6667, 0.3333, 0.2324], ["Si", 0.8333, 0.6667, 0.2324], ["Si", 0.8333, 0.1667, 0.2324], ["C", 0.1667, 0.6667, 0.2469], ["C", 0.3333, 0.0, 0.2469], ["C", 0.1667, 0.1667, 0.2469], ["C", 0.3333, 0.5, 0.2469], ["C", 0.5, 0.8333, 0.2469], ["C", 0.5, 0.3333, 0.2469], ["C", 0.6667, 0.6667, 0.2469], ["C", 0.8333, 0.0, 0.2469], ["C", 0.6667, 0.1667, 0.2469], ["C", 0.8333, 0.5, 0.2469], ["C", 0.0, 0.8333, 0.2469], ["C", 0.0, 0.3333, 0.2469], ["H", 0.1667, 0.6667, 0.2716], ["H", 0.3333, 0.0, 0.2716], ["H", 0.1667, 0.1667, 0.2716], ["H", 0.3333, 0.5, 0.2716], ["H", 0.5, 0.8333, 0.2716], ["H", 0.5, 0.3333, 0.2716], ["H", 0.6667, 0.6667, 0.2716], ["H", 0.8333, 0.0, 0.2716], ["H", 0.6667, 0.1667, 0.2716], ["H", 0.8333, 0.5, 0.2716], ["H", 0.0, 0.8333, 0.2716], ["H", 0.0, 0.3333, 0.2716], ["Zr", 0.8635, 0.2115, 0.8137], ["Ti", 0.5242, 0.7172, 0.8614], ["O", 0.0767, 0.0607, 0.7308], ["O", 0.0945, 0.7644, 0.9084], ["O", 0.6436, 0.8272, 0.9603], ["O", 0.51, 0.8093, 0.8288], ["O", 0.1831, 0.0218, 0.9145], ["O", 0.3443, 0.6602, 0.6688], ["O", 0.0047, 0.9828, 0.9614], ["O", 0.7035, 0.0359, 0.7808], ["O", 0.9966, 0.3525, 0.7288], ["Ti", 0.3025, 0.9458, 0.8987], ["O", 0.8203, 0.862, 0.7858], ["Zr", 0.2166, 0.7913, 0.7174], ["O", 0.53, 0.559, 0.8436], ["O", 0.334, 0.6098, 0.8685], ["Ti", 0.1445, 0.5561, 0.8595], ["O", 0.3538, 0.8048, 0.9149], ["O", 0.8264, 0.6485, 0.913], ["O", 0.8127, 0.6623, 0.6699], ["O", 0.5188, 0.5124, 0.9644], ["O", 0.1115, 0.9713, 0.7893], ["Ti", 0.6723, 0.6544, 0.8043], ["O", 0.7785, 0.7233, 0.7296], ["O", 0.3687, 0.0108, 0.7259], ["O", 0.6528, 0.1605, 0.7187], ["O", 0.0051, 0.3729, 0.8502], ["Ti", 0.6964, 0.8821, 0.7582], ["O", 0.8079, 0.9778, 0.722], ["O", 0.3368, 0.6712, 0.9608], ["Ti", 0.4813, 0.1645, 0.698], ["O", 0.5261, 0.0391, 0.9617], ["O", 0.2397, 0.6136, 0.7242], ["O", 0.2973, 0.9287, 0.8585], ["O", 0.7791, 0.1277, 0.9095], ["O", 0.99, 0.9819, 0.6707], ["O", 0.3421, 0.2222, 0.7765], ["O", 0.1459, 0.3154, 0.9595], ["O", 0.0286, 0.51, 0.9613], ["Zr", 0.8503, 0.342, 0.7015], ["Ti", 0.5163, 0.7551, 0.9283], ["O", 0.9923, 0.6003, 0.8595], ["O", 0.8317, 0.3719, 0.9057], ["Zr", 0.3093, 0.5014, 0.6985], ["O", 0.1849, 0.8187, 0.6727], ["Ti", 0.8487, 0.0261, 0.8895], ["O", 0.5483, 0.8891, 0.7314], ["O", 0.6601, 0.8524, 0.6699], ["O", 0.9063, 0.8932, 0.8999], ["O", 0.7737, 0.7767, 0.8398], ["Ti", 0.9413, 0.9101, 0.7092], ["Zr", 0.9806, 0.3175, 0.9281], ["O", 0.5438, 0.614, 0.911], ["Zr", 0.6568, 0.5379, 0.7006], ["Ti", 0.2158, 0.2, 0.9272], ["O", 0.0347, 0.1792, 0.9074], ["Ti", 0.1012, 0.4827, 0.7597], ["O", 0.016, 0.1452, 0.7958], ["O", 0.6313, 0.2556, 0.7785], ["O", 0.0378, 0.8086, 0.7243], ["O", 0.2149, 0.6882, 0.8235], ["Ti", 0.8967, 0.65, 0.7508], ["O", 0.3294, 0.3194, 0.8975], ["O", 0.9823, 0.4853, 0.6701], ["Ti", 0.9877, 0.8324, 0.9342], ["O", 0.2418, 0.3428, 0.7419], ["O", 0.8229, 0.6287, 0.7897], ["O", 0.546, 0.4605, 0.7887], ["O", 0.817, 0.164, 0.6714], ["O", 0.5041, 0.3246, 0.7221], ["O", 0.1225, 0.521, 0.906], ["O", 0.3279, 0.1955, 0.9613], ["O", 0.5128, 0.0122, 0.6709], ["O", 0.4782, 0.1005, 0.9021], ["Ti", 0.4995, 0.4064, 0.8733], ["O", 0.3536, 0.1607, 0.67], ["O", 0.4915, 0.499, 0.6688], ["O", 0.143, 0.8124, 0.9626], ["O", 0.5887, 0.3794, 0.9101], ["O", 0.4959, 0.5584, 0.7249], ["Zr", 0.2226, 0.8853, 0.8164], ["O", 0.6723, 0.3639, 0.9629], ["Ti", 0.3753, 0.7075, 0.797], ["Zr", 0.5275, 0.0493, 0.7621], ["O", 0.3476, 0.8342, 0.774], ["O", 0.5556, 0.7101, 0.779], ["O", 0.6259, 0.8653, 0.8927], ["O", 0.8331, 0.2118, 0.9631], ["O", 0.8023, 0.4892, 0.7253], ["Ti", 0.9483, 0.9546, 0.8181], ["O", 0.6585, 0.3369, 0.6715], ["O", 0.1767, 0.343, 0.6701], ["O", 0.9586, 0.3806, 0.7878], ["O", 0.8343, 0.6845, 0.9645], ["O", 0.0667, 0.6412, 0.757], ["Ti", 0.8292, 0.4036, 0.8644], ["O", 0.7277, 0.2468, 0.8393], ["O", 0.0462, 0.8833, 0.8418], ["O", 0.4601, 0.2729, 0.8452], ["O", 0.4131, 0.057, 0.8029], ["Ti", 0.1446, 0.1407, 0.7674], ["Zr", 0.6397, 0.2025, 0.9298], ["Ti", 0.6602, 0.986, 0.6967], ["O", 0.7251, 0.5004, 0.8596], ["Ti", 0.657, 0.5318, 0.936], ["O", 0.882, 0.0594, 0.8467], ["Zr", 0.8882, 0.7144, 0.8695], ["Ti", 0.4276, 0.4014, 0.7524], ["O", 0.2608, 0.5227, 0.7849], ["Ti", 0.1756, 0.6731, 0.9338], ["Ti", 0.5011, 0.2621, 0.8037]]}, "structure_after_r2scan": {"lattice_angstrom": [[9.228, 5.328, 0.0], [-9.228, 5.328, 0.0], [0.0, 0.0, 43.345]], "sites_fractional": [["Si", 0.9975, 0.4984, 0.6324], ["Si", 0.1661, 0.8319, 0.6307], ["Si", 0.9984, 0.9954, 0.6333], ["Si", 0.1664, 0.3335, 0.6327], ["Si", 0.331, 0.6684, 0.632], ["Si", 0.3343, 0.1644, 0.6324], ["Si", 0.4977, 0.5006, 0.6316], ["Si", 0.6637, 0.8336, 0.6314], ["Si", 0.4993, 0.9989, 0.6322], ["Si", 0.665, 0.3338, 0.6321], ["Si", 0.8295, 0.6657, 0.6333], ["Si", 0.8319, 0.1658, 0.6323], ["C", 0.1638, 0.6642, 0.6174], ["C", 0.3335, 0.999, 0.6172], ["C", 0.1657, 0.1645, 0.6194], ["C", 0.3319, 0.5011, 0.6177], ["C", 0.4978, 0.833, 0.6174], ["C", 0.4989, 0.3336, 0.6179], ["C", 0.6651, 0.6673, 0.6179], ["C", 0.8337, 0.9999, 0.6184], ["C", 0.6657, 0.167, 0.618], ["C", 0.8313, 0.5001, 0.6183], ["C", 0.9975, 0.8306, 0.6181], ["C", 0.9987, 0.3317, 0.6182], ["Si", 0.166, 0.6657, 0.5741], ["Si", 0.3337, 0.9999, 0.574], ["Si", 0.1663, 0.166, 0.5748], ["Si", 0.3331, 0.5004, 0.5742], ["Si", 0.4993, 0.8331, 0.574], ["Si", 0.4999, 0.3333, 0.5743], ["Si", 0.6664, 0.6668, 0.5743], ["Si", 0.8338, 0.0002, 0.5744], ["Si", 0.6664, 0.1668, 0.5743], ["Si", 0.8329, 0.5002, 0.5745], ["Si", 0.9991, 0.8325, 0.5744], ["Si", 0.9997, 0.3329, 0.5745], ["C", 0.1667, 0.5, 0.5598], ["C", 0.3333, 0.8333, 0.5598], ["C", 0.1667, 1.0, 0.5598], ["C", 0.3333, 0.3333, 0.5598], ["C", 0.5, 0.6667, 0.5598], ["C", 0.5, 0.1667, 0.5598], ["C", 0.6667, 0.5, 0.5598], ["C", 0.8333, 0.8333, 0.5598], ["C", 0.6667, 1.0, 0.5598], ["C", 0.8333, 0.3333, 0.5598], ["C", 0.0, 0.6667, 0.5598], ["C", 0.0, 0.1667, 0.5598], ["Si", 0.1667, 0.5, 0.5161], ["Si", 0.3333, 0.8333, 0.5161], ["Si", 0.1667, 1.0, 0.5161], ["Si", 0.3333, 0.3333, 0.5161], ["Si", 0.5, 0.6667, 0.5161], ["Si", 0.5, 0.1667, 0.5161], ["Si", 0.6667, 0.5, 0.5161], ["Si", 0.8333, 0.8333, 0.5161], ["Si", 0.6667, 1.0, 0.5161], ["Si", 0.8333, 0.3333, 0.5161], ["Si", 0.0, 0.6667, 0.5161], ["Si", 0.0, 0.1667, 0.5161], ["C", 0.1667, 0.6667, 0.5015], ["C", 0.3333, 0.0, 0.5015], ["C", 0.1667, 0.1667, 0.5015], ["C", 0.3333, 0.5, 0.5015], ["C", 0.5, 0.8333, 0.5015], ["C", 0.5, 0.3333, 0.5015], ["C", 0.6667, 0.6667, 0.5015], ["C", 0.8333, 0.0, 0.5015], ["C", 0.6667, 0.1667, 0.5015], ["C", 0.8333, 0.5, 0.5015], ["C", 0.0, 0.8333, 0.5015], ["C", 0.0, 0.3333, 0.5015], ["Si", 0.1667, 0.6667, 0.458], ["Si", 0.3333, 0.0, 0.458], ["Si", 0.1667, 0.1667, 0.458], ["Si", 0.3333, 0.5, 0.458], ["Si", 0.5, 0.8333, 0.458], ["Si", 0.5, 0.3333, 0.458], ["Si", 0.6667, 0.6667, 0.458], ["Si", 0.8333, 0.0, 0.458], ["Si", 0.6667, 0.1667, 0.458], ["Si", 0.8333, 0.5, 0.458], ["Si", 0.0, 0.8333, 0.458], ["Si", 0.0, 0.3333, 0.458], ["C", 1.0, 0.5, 0.4436], ["C", 0.1667, 0.8333, 0.4436], ["C", 0.0, 0.0, 0.4436], ["C", 0.1667, 0.3333, 0.4436], ["C", 0.3333, 0.6667, 0.4436], ["C", 0.3333, 0.1667, 0.4436], ["C", 0.5, 0.5, 0.4436], ["C", 0.6667, 0.8333, 0.4436], ["C", 0.5, 1.0, 0.4436], ["C", 0.6667, 0.3333, 0.4436], ["C", 0.8333, 0.6667, 0.4436], ["C", 0.8333, 0.1667, 0.4436], ["Si", 1.0, 0.5, 0.3999], ["Si", 0.1667, 0.8333, 0.3999], ["Si", 0.0, 0.0, 0.3999], ["Si", 0.1667, 0.3333, 0.3999], ["Si", 0.3333, 0.6667, 0.3999], ["Si", 0.3333, 0.1667, 0.3999], ["Si", 0.5, 0.5, 0.3999], ["Si", 0.6667, 0.8333, 0.3999], ["Si", 0.5, 1.0, 0.3999], ["Si", 0.6667, 0.3333, 0.3999], ["Si", 0.8333, 0.6667, 0.3999], ["Si", 0.8333, 0.1667, 0.3999], ["C", 0.1667, 0.6667, 0.3853], ["C", 0.3333, 0.0, 0.3853], ["C", 0.1667, 0.1667, 0.3853], ["C", 0.3333, 0.5, 0.3853], ["C", 0.5, 0.8333, 0.3853], ["C", 0.5, 0.3333, 0.3853], ["C", 0.6667, 0.6667, 0.3853], ["C", 0.8333, 0.0, 0.3853], ["C", 0.6667, 0.1667, 0.3853], ["C", 0.8333, 0.5, 0.3853], ["C", 0.0, 0.8333, 0.3853], ["C", 0.0, 0.3333, 0.3853], ["H", 0.1667, 0.6667, 0.3606], ["H", 0.3333, 0.0, 0.3606], ["H", 0.1667, 0.1667, 0.3606], ["H", 0.3333, 0.5, 0.3606], ["H", 0.5, 0.8333, 0.3606], ["H", 0.5, 0.3333, 0.3606], ["H", 0.6667, 0.6667, 0.3606], ["H", 0.8333, 0.0, 0.3606], ["H", 0.6667, 0.1667, 0.3606], ["H", 0.8333, 0.5, 0.3606], ["H", 0.0, 0.8333, 0.3606], ["H", 0.0, 0.3333, 0.3606], ["Si", 0.0066, 0.501, 0.9996], ["Si", 0.1658, 0.8296, 0.0002], ["Si", 0.0044, 0.997, 0.9986], ["Si", 0.1654, 0.3281, 0.9983], ["Si", 0.3373, 0.6665, 0.9998], ["Si", 0.3345, 0.1694, 0.9991], ["Si", 0.5033, 0.4994, 0.002], ["Si", 0.6656, 0.8333, 0.9996], ["Si", 0.5053, 0.0063, 0.9986], ["Si", 0.6703, 0.338, 0.0013], ["Si", 0.8356, 0.6704, 0.0022], ["Si", 0.8348, 0.1736, 0.0], ["C", 0.1711, 0.6669, 0.0145], ["C", 0.3342, 0.0003, 0.0126], ["C", 0.1667, 0.1651, 0.014], ["C", 0.3331, 0.4975, 0.0134], ["C", 0.5015, 0.8362, 0.0137], ["C", 0.5013, 0.3322, 0.0154], ["C", 0.6681, 0.6697, 0.0155], ["C", 0.8358, 0.0019, 0.0117], ["C", 0.6687, 0.17, 0.0151], ["C", 0.8392, 0.5034, 0.0143], ["C", 0.0029, 0.8341, 0.0154], ["C", 0.0036, 0.3344, 0.0145], ["Si", 0.1674, 0.6665, 0.058], ["Si", 0.3334, 0.0, 0.0572], ["Si", 0.1664, 0.1662, 0.0577], ["Si", 0.3324, 0.499, 0.0576], ["Si", 0.5, 0.8339, 0.0577], ["Si", 0.4998, 0.3324, 0.0584], ["Si", 0.6668, 0.6676, 0.0585], ["Si", 0.8339, 0.0003, 0.0571], ["Si", 0.6667, 0.1672, 0.0582], ["Si", 0.8348, 0.5004, 0.0581], ["Si", 0.0008, 0.8338, 0.0584], ["Si", 0.0008, 0.3336, 0.0579], ["C", 0.1667, 0.5, 0.0725], ["C", 0.3333, 0.8333, 0.0725], ["C", 0.1667, 1.0, 0.0725], ["C", 0.3333, 0.3333, 0.0725], ["C", 0.5, 0.6667, 0.0725], ["C", 0.5, 0.1667, 0.0725], ["C", 0.6667, 0.5, 0.0725], ["C", 0.8333, 0.8333, 0.0725], ["C", 0.6667, 1.0, 0.0725], ["C", 0.8333, 0.3333, 0.0725], ["C", 0.0, 0.6667, 0.0725], ["C", 0.0, 0.1667, 0.0725], ["Si", 0.1667, 0.5, 0.1162], ["Si", 0.3333, 0.8333, 0.1162], ["Si", 0.1667, 1.0, 0.1162], ["Si", 0.3333, 0.3333, 0.1162], ["Si", 0.5, 0.6667, 0.1162], ["Si", 0.5, 0.1667, 0.1162], ["Si", 0.6667, 0.5, 0.1162], ["Si", 0.8333, 0.8333, 0.1162], ["Si", 0.6667, 1.0, 0.1162], ["Si", 0.8333, 0.3333, 0.1162], ["Si", 0.0, 0.6667, 0.1162], ["Si", 0.0, 0.1667, 0.1162], ["C", 0.1667, 0.6667, 0.1307], ["C", 0.3333, 0.0, 0.1307], ["C", 0.1667, 0.1667, 0.1307], ["C", 0.3333, 0.5, 0.1307], ["C", 0.5, 0.8333, 0.1307], ["C", 0.5, 0.3333, 0.1307], ["C", 0.6667, 0.6667, 0.1307], ["C", 0.8333, 0.0, 0.1307], ["C", 0.6667, 0.1667, 0.1307], ["C", 0.8333, 0.5, 0.1307], ["C", 0.0, 0.8333, 0.1307], ["C", 0.0, 0.3333, 0.1307], ["Si", 0.1667, 0.6667, 0.1743], ["Si", 0.3333, 0.0, 0.1743], ["Si", 0.1667, 0.1667, 0.1743], ["Si", 0.3333, 0.5, 0.1743], ["Si", 0.5, 0.8333, 0.1743], ["Si", 0.5, 0.3333, 0.1743], ["Si", 0.6667, 0.6667, 0.1743], ["Si", 0.8333, 0.0, 0.1743], ["Si", 0.6667, 0.1667, 0.1743], ["Si", 0.8333, 0.5, 0.1743], ["Si", 0.0, 0.8333, 0.1743], ["Si", 0.0, 0.3333, 0.1743], ["C", 1.0, 0.5, 0.1887], ["C", 0.1667, 0.8333, 0.1887], ["C", 0.0, 0.0, 0.1887], ["C", 0.1667, 0.3333, 0.1887], ["C", 0.3333, 0.6667, 0.1887], ["C", 0.3333, 0.1667, 0.1887], ["C", 0.5, 0.5, 0.1887], ["C", 0.6667, 0.8333, 0.1887], ["C", 0.5, 1.0, 0.1887], ["C", 0.6667, 0.3333, 0.1887], ["C", 0.8333, 0.6667, 0.1887], ["C", 0.8333, 0.1667, 0.1887], ["Si", 1.0, 0.5, 0.2324], ["Si", 0.1667, 0.8333, 0.2324], ["Si", 0.0, 0.0, 0.2324], ["Si", 0.1667, 0.3333, 0.2324], ["Si", 0.3333, 0.6667, 0.2324], ["Si", 0.3333, 0.1667, 0.2324], ["Si", 0.5, 0.5, 0.2324], ["Si", 0.6667, 0.8333, 0.2324], ["Si", 0.5, 1.0, 0.2324], ["Si", 0.6667, 0.3333, 0.2324], ["Si", 0.8333, 0.6667, 0.2324], ["Si", 0.8333, 0.1667, 0.2324], ["C", 0.1667, 0.6667, 0.2469], ["C", 0.3333, 0.0, 0.2469], ["C", 0.1667, 0.1667, 0.2469], ["C", 0.3333, 0.5, 0.2469], ["C", 0.5, 0.8333, 0.2469], ["C", 0.5, 0.3333, 0.2469], ["C", 0.6667, 0.6667, 0.2469], ["C", 0.8333, 0.0, 0.2469], ["C", 0.6667, 0.1667, 0.2469], ["C", 0.8333, 0.5, 0.2469], ["C", 0.0, 0.8333, 0.2469], ["C", 0.0, 0.3333, 0.2469], ["H", 0.1667, 0.6667, 0.2716], ["H", 0.3333, 0.0, 0.2716], ["H", 0.1667, 0.1667, 0.2716], ["H", 0.3333, 0.5, 0.2716], ["H", 0.5, 0.8333, 0.2716], ["H", 0.5, 0.3333, 0.2716], ["H", 0.6667, 0.6667, 0.2716], ["H", 0.8333, 0.0, 0.2716], ["H", 0.6667, 0.1667, 0.2716], ["H", 0.8333, 0.5, 0.2716], ["H", 0.0, 0.8333, 0.2716], ["H", 0.0, 0.3333, 0.2716], ["Zr", 0.8725, 0.1414, 0.8098], ["Ti", 0.5481, 0.6706, 0.8691], ["O", 0.0867, 0.032, 0.7346], ["O", 0.091, 0.7378, 0.9069], ["O", 0.647, 0.8233, 0.9612], ["O", 0.5552, 0.7412, 0.8289], ["O", 0.1908, 0.9958, 0.9143], ["O", 0.3274, 0.674, 0.6704], ["O", 0.0176, 0.9779, 0.9609], ["O", 0.7135, 0.0199, 0.7772], ["O", 0.9741, 0.3397, 0.7305], ["Ti", 0.314, 0.9308, 0.8955], ["O", 0.8043, 0.8476, 0.7908], ["Zr", 0.2445, 0.7892, 0.7053], ["O", 0.5345, 0.5005, 0.8544], ["O", 0.3633, 0.6011, 0.874], ["Ti", 0.1665, 0.5252, 0.8635], ["O", 0.3578, 0.7972, 0.9148], ["O", 0.827, 0.6191, 0.9138], ["O", 0.8123, 0.6611, 0.6712], ["O", 0.52, 0.5001, 0.9651], ["O", 0.0707, 0.862, 0.7862], ["Ti", 0.6739, 0.6396, 0.8056], ["O", 0.7881, 0.7322, 0.7316], ["O", 0.3727, 0.9931, 0.7254], ["O", 0.6562, 0.1489, 0.7184], ["O", 0.0424, 0.3418, 0.8572], ["Ti", 0.7062, 0.8549, 0.7532], ["O", 0.8211, 0.9728, 0.7199], ["O", 0.3411, 0.6671, 0.9613], ["Ti", 0.4839, 0.1637, 0.6978], ["O", 0.5277, 0.0307, 0.9614], ["O", 0.232, 0.6111, 0.7253], ["O", 0.3184, 0.9097, 0.8545], ["O", 0.7853, 0.1087, 0.9093], ["O", 0.9932, 0.9759, 0.6713], ["O", 0.3282, 0.2441, 0.7724], ["O", 0.147, 0.3051, 0.9602], ["O", 0.0313, 0.5041, 0.9616], ["Zr", 0.8458, 0.3425, 0.7003], ["Ti", 0.5196, 0.7478, 0.9301], ["O", 0.0128, 0.5617, 0.8578], ["O", 0.8437, 0.3511, 0.905], ["Zr", 0.313, 0.5014, 0.6979], ["O", 0.1758, 0.8336, 0.668], ["Ti", 0.8532, 0.0014, 0.8905], ["O", 0.5584, 0.8737, 0.7303], ["O", 0.659, 0.8485, 0.6692], ["O", 0.9104, 0.869, 0.9018], ["O", 0.7849, 0.7282, 0.8432], ["Ti", 0.9541, 0.8912, 0.709], ["Zr", 0.9884, 0.2984, 0.9286], ["O", 0.5563, 0.6079, 0.9146], ["Zr", 0.6583, 0.5297, 0.7033], ["Ti", 0.2128, 0.1674, 0.9284], ["O", 0.038, 0.154, 0.9091], ["Ti", 0.1073, 0.4466, 0.7588], ["O", 0.0525, 0.0858, 0.8001], ["O", 0.6154, 0.226, 0.781], ["O", 0.0546, 0.7769, 0.7227], ["O", 0.2454, 0.6553, 0.8265], ["Ti", 0.9326, 0.6436, 0.7547], ["O", 0.33, 0.279, 0.8975], ["O", 0.9865, 0.4871, 0.67], ["Ti", 0.9892, 0.8156, 0.9344], ["O", 0.2297, 0.375, 0.7372], ["O", 0.8115, 0.6111, 0.7888], ["O", 0.5328, 0.4466, 0.7942], ["O", 0.8191, 0.1622, 0.6709], ["O", 0.5212, 0.3156, 0.7202], ["O", 0.1383, 0.506, 0.9089], ["O", 0.3316, 0.183, 0.9617], ["O", 0.5086, 0.0014, 0.6706], ["O", 0.4859, 0.09, 0.8999], ["Ti", 0.4963, 0.3374, 0.8743], ["O", 0.3538, 0.1601, 0.6699], ["O", 0.4952, 0.5046, 0.6696], ["O", 0.1428, 0.8001, 0.9623], ["O", 0.5977, 0.3581, 0.9119], ["O", 0.4936, 0.5441, 0.7254], ["Zr", 0.2257, 0.8363, 0.8148], ["O", 0.6775, 0.3544, 0.9633], ["Ti", 0.4054, 0.6879, 0.802], ["Zr", 0.5313, 0.0329, 0.7605], ["O", 0.3956, 0.8348, 0.784], ["O", 0.5551, 0.677, 0.7738], ["O", 0.6363, 0.8478, 0.8936], ["O", 0.8343, 0.2042, 0.9628], ["O", 0.8163, 0.495, 0.7263], ["Ti", 0.9493, 0.8979, 0.8207], ["O", 0.6629, 0.334, 0.6711], ["O", 0.1765, 0.3465, 0.6701], ["O", 0.0003, 0.3243, 0.7901], ["O", 0.833, 0.6799, 0.9644], ["O", 0.0585, 0.5969, 0.7701], ["Ti", 0.8534, 0.3594, 0.8626], ["O", 0.7664, 0.1988, 0.8382], ["O", 0.0559, 0.8357, 0.8431], ["O", 0.4568, 0.2208, 0.8412], ["O", 0.3486, 0.0355, 0.7911], ["Ti", 0.1659, 0.0574, 0.7717], ["Zr", 0.6475, 0.1914, 0.9302], ["Ti", 0.6729, 0.9861, 0.6961], ["O", 0.7468, 0.4492, 0.8585], ["Ti", 0.6596, 0.5143, 0.9378], ["O", 0.8892, 0.014, 0.8474], ["Zr", 0.901, 0.6614, 0.8711], ["Ti", 0.3993, 0.4465, 0.7619], ["O", 0.2904, 0.5025, 0.7861], ["Ti", 0.1768, 0.6608, 0.9349], ["Ti", 0.4768, 0.2455, 0.7996]]}, "definitions": "The barrier for holes is the channel's valence edge less the insulator's, and that for electrons is the insulator's conduction edge less the channel's. By our own rule, the glass's valence edge passes over one filled level for every 20 anions, which in oxides usually puts it 0.2 to 0.7 eV under the highest, and with nitrogen can put it further. Its conduction edge passes over up to as many empty levels that are spread over fewer than ten atoms.", "run_times": ["r²SCAN and HSE06 on the channel's crystal (8 atoms): 8 s on 16 vCPUs (Intel Xeon).", "melt, quench and vibrations of the glass with PET-MAD, 6 runs (102 atoms): 931 to 2,815 s each on 4 vCPUs (AMD EPYC, Intel Xeon).", "r²SCAN relaxation of the glass in the DFT code, 6 runs (102 atoms): 165 to 732 s each on 16 vCPUs (AMD EPYC, Intel Xeon).", "levels of the glass in the DFT code, once with HSE06 and twice with dielectric-dependent PBE0, 6 runs (102 atoms): 257 to 531 s each on 16 vCPUs (AMD EPYC, Intel Xeon).", "melt and quench of the insulator on the channel with PET-MAD, 10 runs (279 atoms): 669 to 2,172 s each on 16 vCPUs (AMD EPYC, Intel Xeon).", "r²SCAN relaxation of the stack in the DFT code, 10 runs (375 atoms): 197 to 633 s each on 16 vCPUs (AMD EPYC, Intel Xeon)."]}